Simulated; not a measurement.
{"formula": "Ag2PbRuBr8", "space_group": "P2/m", "property": "Mössbauer parameters", "of": {"nucleus": "99Ru"}, "method": {"name": "r²SCAN+rVV10", "program": "dft", "known_error": "In our tests its isomer shifts missed 11 measured ones by 0.06 mm/s on average, of a range of 1.9."}, "notes": ["The parameters are for atoms at rest. Velocities are for the γ ray of 89.4 keV. The coupling is eQVzz, for the excited level's tabulated quadrupole moment Q of +231 mb (Stone, IAEA, INDC(NDS)-0833, 2021).", "The hyperfine field rests on the calculated magnetic order, leaves out its orbital and dipolar parts, which can be as large, and isn't given as a value. In our tests on two oxides, with parallel spins, it was 0.9 and 2.9 times the measured one.", "The isomer shift is against Ru metal, from the density at the nucleus by a straight line that is fitted to the measured shifts of 11 sites. Four of those are complex ions, which we calculated in salts of our own choice. We haven't compared this nucleus's calculated couplings with measured ones.", "Spin–orbit coupling is left out, which can move the gradients at and beside Pb. In our tests it moved some heavy elements' by next to nothing, and Bi's in Bi₂Se₃ by over half.", "The gradients are those of the magnetic state, whose order, uneven filling of the orbitals or slight distortion can give a site a gradient or an asymmetry that the structure's symmetry forbids.", "The gradient at Ru depends on how its open d shell is filled, which spin–orbit coupling, left out here, can change. In our tests on four salts of Fe with nearly degenerate d orbitals, the splittings were mostly 1.6 to 3 times too large.", "The remaining notes are on the crystal's structure and ground state.", "Without a U, r²SCAN+rVV10 can turn an insulating oxide or halide with moments into a metal.", "The magnetic orders were compared without spin–orbit coupling, which is strong on Ru, and can change which is lowest.", "r²SCAN+rVV10 can give a metal moments that are too large, or that the real one lacks, and can choose the wrong order."], "caution": "Some of these results are doubtful; see the notes after them.", "values": {"sites": {"Ru": {"isomer_shift_mm_per_s": -0.59, "quadrupole_coupling_mm_per_s": 0.71, "Vzz_1e21_V_per_m2": 9.23, "asymmetry": 0.59, "Vzz_axis": "at 62° to its shortest bond (to Br)", "contact_hyperfine_field_T": null}}}, "structure": {"cell": {"a": 6.341, "b": 8.273, "c": 6.867, "beta": 110.74}, "sites": [["Ag", "2i", 0, 0.2415, 0], ["Pb", "1c", 0, 0, 0.5], ["Ru", "1f", 0, 0.5, 0.5], ["Br", "2m", 0.2762, 0, 0.2243], ["Br", "2n", 0.215, 0.5, 0.2625], ["Br", "4o", 0.2614, 0.2902, 0.7222]], "relaxed_in": "r²SCAN+rVV10", "starting_structure": "a calculated one from the Alexandria database"}, "ground_state": {"method": "r²SCAN+rVV10", "program": "dft", "energy_above_hull_meV_per_atom": 18, "magnetic_order": "antiferromagnetic"}, "notes_on_the_results": {"notes": ["At Ru, a coarser mesh of k-points changes the quadrupole coupling by 0.06 mm/s.", "At Ru the calculation gives a contact hyperfine field of size 20.2 T.", "By Löwdin's projections, Ru's d orbitals hold 6.88 electrons, and dxy + dx²−y² − (dxz + dyz)/2 − dz² is +0.27, with z along the axis of Vzz. These counts move charge from anions to cations, so they compare only between sites with like neighbours, and to about 0.03 electron. A positive imbalance makes Vzz more positive, but uneven p orbitals, which aren't counted, often outweigh it."]}, "run_times": {"this_property": ["r²SCAN+rVV10 single point with electric field gradients, 2 runs (24 atoms, spin-polarised): 2.4 min (140 k-points) and 4.6 min (320 k-points) on 16 vCPUs (Intel Xeon).", "r²SCAN+rVV10 single point (24 atoms, 140 k-points, spin-polarised): 3.4 min on 16 vCPUs (AMD EPYC).", "Together these used 2.8 vCPU-hours."]}}